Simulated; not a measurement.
{"material": "ZrC on SiGe(110)", "family": "metallic compounds on silicon and germanium", "design": {"semiconductor": "SiGe", "face": "(110)", "contact": "ZrC"}, "name": "ZrC on SiGe(110)", "semiconductor": "SiGe", "semiconductor_face": "(110)", "contact": "ZrC", "contact_structure": "rock salt", "contact_space_group": "Fm-3m", "spin": "none, so any magnetic order is left out", "terminating_element": null, "segregated_element": null, "method": "Periodic cells of alternating semiconductor and contact, each with two interfaces and its own orientation of the contact, which takes the strain. The learned potential PET-MAD chose each cell's endings and arrangement. Our DFT code then relaxed all but the semiconductor's middle in r²SCAN (PAW, 480 eV). A barrier joins r²SCAN's Fermi level to the bulk's HSE06 band edges through the electrostatic potential in that middle, with spin–orbit coupling in the valence edge. It and the interface energy are means of the cell's two interfaces. The interface energy is against the bulk semiconductor and the strained contact, whose strain energy is the learned potential's, at the chemical potentials given, which are in the middle of any range that is left free, and against the pure element for any added atoms. That with no reservoir has each cell at the potentials that favour it least, of those that the two crystals allow. A relaxation has settled once its forces are under 0.12 eV/Å and the next step promises under 0.03 eV, or once they are under 0.35 eV/Å and two steps have gained under 0.03 eV.", "check_against_measurements": {"summary": "This method failed its comparison with measurements on such contacts. Against published barriers of 12 compound contacts on Si and Ge, half of them sputtered nitrides and most with one reading, it was 0.30 eV off (root mean square). The difference between two contacts was 0.36 eV off, which is worse than the 0.26 eV of predicting none, and had the right sign in only 7 of 18 pairs that differ by 0.2 eV or more. Three of the nitrides, including the worst miss, had an amorphous layer at the interface, which the calculation lacks, but it fails without them too. SiGe and interface energies are unchecked. So these values are this method's, and aren't known to be a real contact's.", "properties": {}}, "notes": ["every interface is clean and at 0 K; the search lets the outer 3 to 4 Å of each crystal mix, which for a reactive metal can take up most or all of the contact, as that may be only 11 Å thick", "the search is short and can miss the lowest arrangement, and the barriers have no image lowering or band bending", "the k-mesh is shifted to leave out the zone's centre, so states at a band's very edge aren't sampled; a negative barrier means that the Fermi level lies in the band, and its size is rough", "VASP supplied the band edges' small steps from the k-mesh to the true extrema, and the spin–orbit shift", "SiGe is an ordered crystal, which stands for the alloy with equal parts"], "caution": "Some of these results are doubtful; see the notes after them.", "electron_barrier_eV": 0.66, "hole_barrier_eV": 0.37, "hse06_band_gap_eV": 1.03, "interface_energy_J_per_m2": 0.81, "interface_energy_with_no_reservoir_J_per_m2": 1.82, "values_are": "means over the cells", "cells_without_a_result": 0, "barrier_standard_error_eV": 0.14, "barrier_standard_error_is": "from these cells' scatter", "chemical_potentials_against_the_elements_eV": {"Si": 0.01, "Ge": 0.01, "Zr": -1.07, "C": -1.07}, "cells": [{"contact_face": "(110)", "contact_strains_percent": [1.9, 1.9], "area_angstrom2": 65.2, "formula": "C26Ge38Si38Zr34", "electron_barrier_eV": 0.8, "hole_barrier_eV": 0.23, "interface_energy_J_per_m2": 0.95, "rough_electron_barriers_at_the_semiconductors_upper_and_lower_faces_from_the_field_in_its_middle_eV": [0.69, 0.91], "depth_of_the_deepest_atom_whose_bonding_differs_from_the_bulks_angstrom": 3.6, "k_mesh": [4, 4, 1], "largest_force_eV_per_angstrom": 0.071, "relaxation_settled": true, "thickest_mixed_layer_angstrom": 1.3, "contact_atoms": 60, "contact_atoms_over_3.6_angstrom_from_the_semiconductors": 36, "structure_from_the_learned_potential": {"lattice_angstrom": [[3.921, 5.545, 0.0], [-7.841, 5.545, 0.0], [2.501, -2.085, 38.115]], "species": ["Zr", "Zr", "Zr", "Zr", "C", "C", "C", "C", "Zr", "Zr", "Zr", "Zr", "Ge", "Ge", "Si", "Si", "Ge", "Zr", "Si", "Ge", "Si", "Si", "Si", "Si", "Ge", "Ge", "Si", "Ge", "Si", "Si", "Si", "Ge", "Ge", "Ge", "Si", "Si", "Si", "Ge", "Ge", "Ge", "Si", "Si", "Si", "Ge", "Ge", "Ge", "Si", "Si", "Si", "Ge", "Ge", "Ge", "Si", "Si", "Si", "Ge", "Ge", "Ge", "Si", "Si", "Si", "Ge", "Ge", "Ge", "Si", "Si", "Si", "Ge", "Ge", "Ge", "Ge", "Ge", "Si", "Ge", "Si", "Si", "Si", "Si", "Si", "Ge", "Ge", "Ge", "Ge", "Ge", "Ge", "Si", "Zr", "Si", "Ge", "Si", "C", "C", "Zr", "Zr", "Zr", "Zr", "C", "C", "C", "C", "Zr", "Zr", "Zr", "Zr", "Zr", "Zr", "Zr", "Zr", "C", "C", "C", "C", "Zr", "Zr", "Zr", "Zr", "C", "C", "C", "C", "Zr", "Zr", "Zr", "Zr", "C", "C", "C", "C", "Zr", "Zr", "Zr", "Zr", "C", "C", "C", "C"], "cartesian_positions_angstrom": [[-2.281, 8.795, -14.255], [-4.243, 6.038, -14.244], [1.638, 6.045, -14.095], [-0.315, 3.294, -14.05], [-6.177, 7.426, -13.992], [-4.218, 10.172, -13.995], [-2.309, 4.675, -13.995], [-0.348, 7.437, -13.981], [-7.012, 5.932, -12.522], [-3.384, 3.373, -12.494], [-4.99, 8.672, -12.418], [-1.51, 6.159, -12.39], [0.803, 4.758, -11.804], [-4.413, 5.752, -11.433], [-2.17, 8.934, -11.392], [-1.28, 3.774, -10.808], [0.855, 2.372, -10.522], [2.263, 6.719, -10.542], [-3.801, 10.21, -10.19], [-2.045, 7.177, -9.605], [-0.147, 5.62, -9.612], [-4.244, 6.248, -9.162], [-5.758, 8.039, -8.105], [-1.97, 2.669, -8.102], [-3.938, 9.635, -7.842], [-3.815, 4.275, -7.803], [-1.855, 8.476, -7.655], [0.025, 4.028, -7.774], [-3.892, 5.58, -5.827], [-7.898, 5.567, -5.924], [0.048, 5.521, -5.88], [-1.904, 6.919, -5.836], [-5.895, 6.92, -5.922], [1.932, 6.998, -5.958], [-1.96, 8.317, -3.921], [-5.881, 8.317, -3.921], [-1.96, 2.772, -3.921], [-3.921, 4.158, -3.921], [-3.921, 9.703, -3.921], [0.0, 4.158, -3.921], [-3.921, 5.545, -1.96], [0.0, 0.0, -1.96], [0.0, 5.545, -1.96], [-1.96, 6.931, -1.96], [-5.881, 6.931, -1.96], [1.96, 6.931, -1.96], [-1.96, 8.317, 0.0], [-5.881, 8.317, 0.0], [-1.96, 2.772, 0.0], [-3.921, 4.158, 0.0], [-3.921, 9.703, 0.0], [0.0, 4.158, 0.0], [-3.921, 5.545, 1.96], [-7.841, 5.545, 1.96], [0.0, 5.545, 1.96], [-1.96, 6.931, 1.96], [-5.881, 6.931, 1.96], [1.96, 6.931, 1.96], [-1.96, 8.317, 3.921], [1.96, 2.772, 3.921], [-1.96, 2.772, 3.921], [-3.921, 4.158, 3.921], [-3.921, 9.703, 3.921], [0.0, 4.158, 3.921], [-3.926, 5.566, 5.864], [-7.85, 5.535, 5.88], [-0.002, 5.524, 5.921], [-1.96, 6.946, 5.909], [-5.891, 6.935, 5.888], [1.959, 6.914, 5.868], [-3.914, 4.144, 7.771], [0.023, 4.121, 7.902], [-1.97, 2.773, 7.805], [-3.96, 9.728, 7.862], [-5.86, 8.254, 7.902], [-1.983, 8.346, 7.883], [-0.046, 5.608, 9.812], [-3.776, 5.398, 9.8], [-0.136, 0.124, 9.778], [-5.83, 6.742, 9.812], [1.805, 7.142, 9.877], [-1.968, 7.042, 9.887], [-2.979, 3.675, 11.428], [-4.161, 9.814, 11.668], [-0.21, 4.948, 12.12], [-5.534, 7.888, 11.889], [-2.85, 6.817, 12.534], [-0.888, 9.556, 13.104], [0.153, 2.463, 13.192], [2.315, 5.62, 13.273], [-1.775, 8.103, 14.075], [-3.713, 5.369, 14.108], [-1.906, 4.037, 14.186], [-5.564, 6.616, 14.31], [0.076, 6.831, 14.234], [-3.591, 9.451, 14.315], [-0.763, 5.34, 15.689], [-4.701, 8.108, 15.757], [-2.732, 10.875, 15.808], [1.19, 8.116, 15.733], [-2.733, 6.725, 15.871], [-0.759, 9.497, 15.922], [1.204, 3.963, 15.862], [3.142, 6.732, 15.85], [-5.669, 6.728, 17.499], [-1.742, 3.959, 17.446], [-3.704, 9.496, 17.501], [0.212, 6.733, 17.458], [-1.748, 8.109, 17.464], [2.175, 5.343, 17.371], [-3.701, 5.344, 17.466], [0.222, 2.581, 17.37], [-0.768, 9.506, 19.132], [3.162, 6.728, 19.115], [-2.729, 6.731, 19.126], [1.2, 3.956, 19.121], [-0.756, 5.337, 19.082], [-4.688, 8.118, 19.133], [1.205, 8.107, 19.079], [-2.732, 10.888, 19.13], [0.22, 6.728, 20.7], [-3.706, 9.503, 20.765], [-1.742, 3.955, 20.699], [-5.665, 6.732, 20.776], [0.222, 2.564, 20.755], [-3.71, 5.342, 20.777], [2.186, 5.337, 20.759], [-1.747, 8.122, 20.779], [1.202, 3.949, 22.42], [-2.73, 6.733, 22.418], [3.17, 6.722, 22.403], [-0.775, 9.51, 22.396], [-2.715, 10.899, 22.508], [1.203, 8.111, 22.401], [-4.691, 8.108, 22.522], [-0.76, 5.336, 22.395]]}, "structure_relaxed_in_r2scan": {"lattice_angstrom": [[3.921, 5.545, 0.0], [-7.841, 5.545, 0.0], [2.507, -2.053, 38.105]], "species": ["Zr", "Zr", "Zr", "Zr", "C", "C", "C", "C", "Zr", "Zr", "Zr", "Zr", "Ge", "Ge", "Si", "Si", "Ge", "Zr", "Si", "Ge", "Si", "Si", "Si", "Si", "Ge", "Ge", "Si", "Ge", "Si", "Si", "Si", "Ge", "Ge", "Ge", "Si", "Si", "Si", "Ge", "Ge", "Ge", "Si", "Si", "Si", "Ge", "Ge", "Ge", "Si", "Si", "Si", "Ge", "Ge", "Ge", "Si", "Si", "Si", "Ge", "Ge", "Ge", "Si", "Si", "Si", "Ge", "Ge", "Ge", "Si", "Si", "Si", "Ge", "Ge", "Ge", "Ge", "Ge", "Si", "Ge", "Si", "Si", "Si", "Si", "Si", "Ge", "Ge", "Ge", "Ge", "Ge", "Ge", "Si", "Zr", "Si", "Ge", "Si", "C", "C", "Zr", "Zr", "Zr", "Zr", "C", "C", "C", "C", "Zr", "Zr", "Zr", "Zr", "Zr", "Zr", "Zr", "Zr", "C", "C", "C", "C", "Zr", "Zr", "Zr", "Zr", "C", "C", "C", "C", "Zr", "Zr", "Zr", "Zr", "C", "C", "C", "C", "Zr", "Zr", "Zr", "Zr", "C", "C", "C", "C"], "cartesian_positions_angstrom": [[-2.258, 8.781, -14.221], [-4.221, 6.012, -14.207], [1.644, 6.015, -14.088], [-0.278, 3.269, -14.044], [-6.147, 7.405, -13.969], [-4.206, 10.155, -13.988], [-2.301, 4.65, -13.956], [-0.326, 7.409, -13.965], [-7.019, 5.923, -12.522], [-3.333, 3.307, -12.461], [-4.943, 8.661, -12.401], [-1.475, 6.131, -12.352], [0.845, 4.747, -11.786], [-4.47, 5.581, -11.366], [-2.088, 8.937, -11.36], [-1.198, 3.752, -10.761], [0.932, 2.355, -10.532], [2.324, 6.681, -10.481], [-3.76, 10.169, -10.183], [-2.085, 7.165, -9.61], [-0.127, 5.68, -9.611], [-4.258, 6.213, -9.129], [-5.765, 8.022, -8.125], [-1.96, 2.665, -8.096], [-3.952, 9.63, -7.834], [-3.806, 4.254, -7.779], [-1.859, 8.462, -7.666], [0.023, 4.06, -7.772], [-3.907, 5.571, -5.817], [-7.902, 5.566, -5.907], [0.028, 5.54, -5.868], [-1.931, 6.925, -5.838], [-5.912, 6.926, -5.924], [1.93, 6.992, -5.948], [-1.96, 8.317, -3.921], [-5.881, 8.317, -3.921], [-1.96, 2.772, -3.921], [-3.921, 4.158, -3.921], [-3.921, 9.703, -3.921], [0.0, 4.158, -3.921], [-3.921, 5.545, -1.96], [0.0, 0.0, -1.96], [0.0, 5.545, -1.96], [-1.96, 6.931, -1.96], [-5.881, 6.931, -1.96], [1.96, 6.931, -1.96], [-1.96, 8.317, 0.0], [-5.881, 8.317, 0.0], [-1.96, 2.772, 0.0], [-3.921, 4.158, 0.0], [-3.921, 9.703, 0.0], [0.0, 4.158, 0.0], [-3.921, 5.545, 1.96], [-7.841, 5.545, 1.96], [0.0, 5.545, 1.96], [-1.96, 6.931, 1.96], [-5.881, 6.931, 1.96], [1.96, 6.931, 1.96], [-1.96, 8.317, 3.921], [1.96, 2.772, 3.921], [-1.96, 2.772, 3.921], [-3.921, 4.158, 3.921], [-3.921, 9.703, 3.921], [0.0, 4.158, 3.921], [-3.938, 5.564, 5.843], [-7.868, 5.533, 5.87], [-0.02, 5.515, 5.906], [-1.976, 6.942, 5.9], [-5.905, 6.924, 5.877], [1.939, 6.902, 5.858], [-3.938, 4.128, 7.731], [-0.018, 4.084, 7.864], [-2.012, 2.738, 7.802], [-4.002, 9.72, 7.838], [-5.89, 8.238, 7.882], [-2.017, 8.349, 7.86], [-0.126, 5.59, 9.731], [-3.813, 5.403, 9.736], [-0.168, 0.06, 9.787], [-5.88, 6.712, 9.79], [1.767, 7.078, 9.88], [-2.025, 7.058, 9.871], [-3.001, 3.672, 11.367], [-4.152, 9.754, 11.682], [-0.651, 4.86, 11.948], [-5.562, 7.877, 11.832], [-2.874, 6.964, 12.534], [-0.87, 9.653, 13.117], [0.204, 2.556, 13.185], [2.65, 5.963, 13.221], [-1.678, 8.161, 14.11], [-3.684, 5.391, 14.156], [-1.882, 4.076, 14.254], [-5.544, 6.642, 14.32], [0.131, 6.822, 14.206], [-3.509, 9.513, 14.323], [-0.715, 5.362, 15.682], [-4.669, 8.145, 15.768], [-2.687, 10.901, 15.855], [1.215, 8.118, 15.754], [-2.71, 6.754, 15.89], [-0.719, 9.5, 15.949], [1.229, 3.942, 15.938], [3.187, 6.745, 15.935], [-5.623, 6.728, 17.534], [-1.731, 3.974, 17.502], [-3.665, 9.512, 17.533], [0.237, 6.749, 17.492], [-1.716, 8.117, 17.482], [2.205, 5.357, 17.398], [-3.664, 5.365, 17.495], [0.258, 2.607, 17.41], [-0.735, 9.514, 19.158], [3.192, 6.737, 19.17], [-2.697, 6.742, 19.145], [1.229, 3.966, 19.168], [-0.732, 5.351, 19.114], [-4.656, 8.131, 19.162], [1.229, 8.123, 19.111], [-2.698, 10.905, 19.161], [0.248, 6.738, 20.72], [-3.68, 9.515, 20.768], [-1.717, 3.97, 20.725], [-5.638, 6.74, 20.78], [0.251, 2.575, 20.773], [-3.678, 5.357, 20.786], [2.208, 5.348, 20.768], [-1.722, 8.13, 20.789], [1.221, 3.96, 22.431], [-2.695, 6.738, 22.413], [3.205, 6.725, 22.418], [-0.754, 9.52, 22.396], [-2.688, 10.91, 22.528], [1.225, 8.119, 22.433], [-4.663, 8.12, 22.543], [-0.736, 5.347, 22.429]]}}, {"contact_face": "(111)", "contact_strains_percent": [-1.9, -3.9], "area_angstrom2": 108.7, "formula": "C48Ge66Si67Zr60", "electron_barrier_eV": 0.52, "hole_barrier_eV": 0.51, "interface_energy_J_per_m2": 0.67, "k_mesh": [4, 2, 1], "largest_force_eV_per_angstrom": 0.081, "relaxation_settled": true, "thickest_mixed_layer_angstrom": 0.0, "contact_atoms": 108, "contact_atoms_over_3.6_angstrom_from_the_semiconductors": 77, "structure_from_the_learned_potential": {"lattice_angstrom": [[-7.841, 5.545, 0.0], [-3.921, -11.089, 0.0], [-0.1, 2.17, 39.301]], "species": ["Zr", "Zr", "Zr", "Zr", "Zr", "Zr", "Zr", "Zr", "Zr", "Zr", "Zr", "Zr", "C", "C", "C", "C", "C", "C", "C", "C", "C", "C", "C", "C", "Zr", "Zr", "Zr", "Zr", "Zr", "Zr", "Zr", "Zr", "Zr", "Zr", "Zr", "Zr", "Si", "Si", "Si", "Si", "Ge", "Ge", "Si", "Ge", "Ge", "Ge", "Si", "Ge", "Ge", "Si", "Si", "Ge", "Ge", "Si", "Ge", "Si", "Ge", "Si", "Si", "Ge", "Si", "Ge", "Si", "Ge", "Si", "Ge", "Si", "Ge", "Si", "Si", "Si", "Si", "Si", "Ge", "Ge", "Ge", "Ge", "Ge", "Si", "Si", "Si", "Si", "Si", "Ge", "Ge", "Ge", "Ge", "Ge", "Si", "Si", "Si", "Si", "Si", "Ge", "Ge", "Ge", "Ge", "Ge", "Si", "Si", "Si", "Si", "Si", "Ge", "Ge", "Ge", "Ge", "Ge", "Si", "Si", "Si", "Si", "Si", "Ge", "Ge", "Ge", "Ge", "Ge", "Si", "Si", "Si", "Si", "Si", "Ge", "Ge", "Ge", "Ge", "Ge", "Si", "Si", "Si", "Si", "Si", "Ge", "Ge", "Ge", "Ge", "Ge", "Ge", "Si", "Ge", "Ge", "Si", "Ge", "Ge", "Si", "Si", "Si", "Si", "Ge", "Si", "Ge", "Si", "Ge", "Ge", "Si", "Si", "Ge", "Ge", "Si", "Ge", "Si", "Ge", "Ge", "Si", "Si", "Si", "Si", "Ge", "Zr", "Zr", "Zr", "Zr", "Zr", "Zr", "Zr", "Zr", "Zr", "Zr", "Zr", "Zr", "C", "C", "C", "C", "C", "C", "C", "C", "C", "C", "C", "C", "Zr", "Zr", "Zr", "Zr", "Zr", "Zr", "Zr", "Zr", "Zr", "Zr", "Zr", "Zr", "C", "C", "C", "C", "C", "C", "C", "C", "C", "C", "C", "C", "Zr", "Zr", "Zr", "Zr", "Zr", "Zr", "Zr", "Zr", "Zr", "Zr", "Zr", "Zr", "C", "C", "C", "C", "C", "C", "C", "C", "C", "C", "C", "C"], "cartesian_positions_angstrom": [[-6.374, -8.156, -16.966], [-8.66, -3.065, -16.965], [-5.722, -1.679, -16.963], [-8.981, -6.303, -16.964], [-2.778, -0.297, -16.959], [-8.001, 3.401, -16.955], [-5.4, 1.559, -16.956], [-6.043, -4.914, -16.955], [-3.435, -6.755, -16.956], [-3.758, -9.996, -16.956], [-8.35, 0.174, -16.95], [-3.106, -3.529, -16.933], [-9.455, -1.372, -15.517], [-7.142, -6.476, -15.508], [-9.743, -4.593, -15.503], [-0.882, -0.458, -15.487], [-6.516, 0.021, -15.484], [-6.147, 3.254, -15.475], [-6.781, -3.241, -15.476], [-3.524, 1.387, -15.465], [-3.884, -1.83, -15.464], [-9.11, 1.866, -15.459], [-4.55, -8.309, -15.465], [-4.191, -5.077, -15.444], [-4.664, -0.139, -14.297], [-7.596, -1.541, -14.297], [-5.312, -6.617, -14.294], [-7.902, -4.784, -14.277], [-10.498, -2.893, -14.282], [-1.994, -1.955, -14.274], [-1.691, 1.214, -14.27], [-10.792, -6.139, -14.274], [-8.197, -8.004, -14.26], [-7.259, 1.732, -14.246], [-4.956, -3.36, -14.226], [-2.331, -5.226, -14.187], [-5.864, -1.527, -12.2], [-7.703, 0.01, -12.038], [-5.855, -8.239, -12.003], [-9.138, -3.784, -11.996], [-9.584, -1.49, -11.969], [-6.632, -3.777, -11.959], [-5.884, 2.649, -11.942], [-8.036, 4.023, -11.916], [-3.511, -1.045, -11.901], [-4.071, -6.262, -11.897], [-2.098, -3.148, -11.845], [-7.879, -6.737, -11.833], [-5.775, -9.582, -9.916], [-7.907, 5.429, -9.912], [-3.808, 0.128, -9.838], [-9.788, -4.429, -9.786], [-5.772, 1.53, -9.776], [-7.8, 0.259, -9.749], [-2.023, -4.08, -9.666], [-3.958, -5.478, -9.68], [-6.019, -4.302, -9.648], [-7.865, -5.792, -9.625], [-9.788, -2.827, -7.958], [-7.869, -1.364, -7.95], [-5.817, -8.372, -7.832], [-3.93, -1.304, -7.886], [-5.905, -2.707, -7.889], [-7.852, 4.18, -7.851], [-5.882, 2.787, -7.774], [-3.891, -6.976, -7.83], [-1.994, -2.688, -7.771], [-7.797, -7.065, -7.674], [-3.939, 0.011, -5.88], [-7.813, -5.519, -5.858], [0.029, 0.003, -5.882], [-3.916, -5.547, -5.89], [-7.874, -0.031, -5.917], [-5.861, -4.12, -5.912], [-5.919, 1.36, -5.862], [-1.969, -4.155, -5.872], [-1.939, 1.354, -5.869], [-9.777, -4.136, -5.916], [-5.881, -8.317, -3.921], [-5.881, -2.772, -3.921], [-9.802, -2.772, -3.921], [-1.96, -2.772, -3.921], [-5.881, 2.772, -3.921], [-3.921, -1.386, -3.921], [-7.841, -6.931, -3.921], [-7.841, 4.158, -3.921], [-3.921, -6.931, -3.921], [-7.841, -1.386, -3.921], [-3.921, -5.545, -1.96], [-3.921, 0.0, -1.96], [-7.841, 0.0, -1.96], [-11.762, -5.545, -1.96], [-7.841, -5.545, -1.96], [-1.96, 1.386, -1.96], [-5.881, -4.158, -1.96], [-9.802, -4.158, -1.96], [-1.96, -4.158, -1.96], [-5.881, 1.386, -1.96], [-1.96, -2.772, 0.0], [-5.881, -8.317, 0.0], [-5.881, 2.772, 0.0], [-9.802, -2.772, 0.0], [-5.881, -2.772, 0.0], [-3.921, -6.931, 0.0], [-3.921, -1.386, 0.0], [-7.841, -1.386, 0.0], [-7.841, 4.158, 0.0], [-7.841, -6.931, 0.0], [-11.762, -5.545, 1.96], [-3.921, -5.545, 1.96], [-7.841, -5.545, 1.96], [-7.841, 0.0, 1.96], [-3.921, 0.0, 1.96], [-1.96, -4.158, 1.96], [-1.96, 1.386, 1.96], [-5.881, 1.386, 1.96], [-9.802, -4.158, 1.96], [-5.881, -4.158, 1.96], [-9.802, -2.772, 3.921], [-1.96, -2.772, 3.921], [-5.881, -2.772, 3.921], [-5.881, 2.772, 3.921], [-5.881, -8.317, 3.921], [-7.841, 4.158, 3.921], [-3.921, -6.931, 3.921], [-7.841, -6.931, 3.921], [-7.841, -1.386, 3.921], [-3.921, -1.386, 3.921], [-7.845, -0.028, 5.918], [-0.026, 0.026, 5.872], [-3.942, -0.004, 5.893], [-7.807, -5.533, 5.88], [-3.922, -5.562, 5.876], [-9.786, -4.181, 5.873], [-1.965, -4.174, 5.883], [-5.857, -4.141, 5.899], [-5.893, 1.399, 5.886], [-1.994, 1.391, 5.887], [-3.921, -7.057, 7.755], [-5.88, 2.929, 7.749], [-7.91, 4.186, 7.82], [-7.839, -1.454, 7.887], [-1.989, -2.764, 7.829], [-3.927, -1.354, 7.891], [-7.798, -6.853, 7.878], [-5.854, -2.79, 7.902], [-9.808, -2.864, 7.871], [-5.915, -8.361, 7.886], [-3.862, -5.63, 9.621], [-5.886, 1.539, 9.615], [-7.757, 0.089, 9.718], [-1.947, -4.226, 9.709], [-4.0, 0.122, 9.806], [-9.941, -4.286, 9.822], [-5.747, -4.185, 9.857], [-0.135, -0.14, 9.887], [-7.833, -5.5, 9.898], [-5.896, -9.651, 9.944], [-3.793, -6.552, 11.786], [-5.997, 2.449, 11.828], [-8.018, -6.84, 11.877], [-7.216, -0.543, 11.894], [-8.039, 3.997, 11.878], [-4.75, -0.8, 11.888], [-4.666, -3.263, 11.891], [-10.268, -3.125, 11.9], [-2.26, -3.394, 11.924], [-5.754, -8.136, 11.922], [-7.889, -2.832, 12.079], [-8.428, 2.317, 14.122], [-3.541, -4.614, 14.124], [-6.469, -6.012, 14.142], [-3.225, -1.416, 14.152], [-8.808, -0.932, 14.156], [-5.847, 0.494, 14.152], [-2.93, 1.847, 14.187], [-6.167, -2.742, 14.189], [-0.278, 0.048, 14.188], [-3.913, -7.873, 14.189], [-9.082, -4.147, 14.193], [-5.538, 3.706, 14.212], [-1.347, -1.531, 15.346], [-7.562, -7.524, 15.358], [-9.529, 0.794, 15.366], [-7.222, -4.32, 15.374], [-6.956, -1.054, 15.376], [-3.99, 0.288, 15.376], [-4.648, -6.159, 15.379], [-10.217, -5.685, 15.384], [-4.284, -2.909, 15.392], [-9.861, -2.465, 15.393], [-5.009, -9.384, 15.404], [-6.596, 2.177, 15.416], [-5.386, -4.455, 16.844], [-2.139, 0.154, 16.85], [-7.689, 0.63, 16.845], [-2.452, -3.076, 16.845], [-2.79, -6.304, 16.847], [-5.074, -1.221, 16.85], [-8.014, -2.606, 16.858], [-7.368, 3.859, 16.86], [-8.335, -5.843, 16.861], [-4.752, 2.005, 16.863], [-5.733, -7.689, 16.864], [-10.957, -3.993, 16.869], [-8.446, 2.325, 18.208], [-3.22, -1.376, 18.204], [-3.54, -4.606, 18.2], [-3.871, -7.837, 18.206], [-0.281, 0.014, 18.209], [-5.83, 0.478, 18.204], [-6.157, -2.759, 18.203], [-6.487, -5.99, 18.203], [-2.891, 1.858, 18.204], [-8.773, -0.912, 18.203], [-9.099, -4.146, 18.203], [-5.502, 3.71, 18.204], [-4.304, -2.906, 19.598], [-6.916, -1.057, 19.596], [-7.242, -4.292, 19.596], [-7.571, -7.53, 19.599], [-3.976, 0.324, 19.602], [-9.53, 0.791, 19.597], [-9.857, -2.443, 19.599], [-10.185, -5.68, 19.599], [-6.591, 2.176, 19.602], [-4.628, -6.139, 19.597], [-4.958, -9.378, 19.601], [-1.367, -1.522, 19.604], [-2.457, -3.057, 21.001], [-5.063, -1.21, 21.002], [-5.391, -4.448, 20.992], [-5.717, -7.685, 20.995], [-2.124, 0.17, 21.004], [-7.676, 0.64, 20.993], [-7.999, -2.597, 20.993], [-8.332, -5.837, 20.993], [-4.734, 2.022, 21.001], [-2.774, -6.292, 20.994], [-10.946, -3.985, 20.995], [-7.349, 3.869, 20.999]]}, "structure_relaxed_in_r2scan": {"lattice_angstrom": [[-7.841, 5.545, 0.0], [-3.921, -11.089, 0.0], [-0.104, 2.156, 39.21]], "species": ["Zr", "Zr", "Zr", "Zr", "Zr", "Zr", "Zr", "Zr", "Zr", "Zr", "Zr", "Zr", "C", "C", "C", "C", "C", "C", "C", "C", "C", "C", "C", "C", "Zr", "Zr", "Zr", "Zr", "Zr", "Zr", "Zr", "Zr", "Zr", "Zr", "Zr", "Zr", "Si", "Si", "Si", "Si", "Ge", "Ge", "Si", "Ge", "Ge", "Ge", "Si", "Ge", "Ge", "Si", "Si", "Ge", "Ge", "Si", "Ge", "Si", "Ge", "Si", "Si", "Ge", "Si", "Ge", "Si", "Ge", "Si", "Ge", "Si", "Ge", "Si", "Si", "Si", "Si", "Si", "Ge", "Ge", "Ge", "Ge", "Ge", "Si", "Si", "Si", "Si", "Si", "Ge", "Ge", "Ge", "Ge", "Ge", "Si", "Si", "Si", "Si", "Si", "Ge", "Ge", "Ge", "Ge", "Ge", "Si", "Si", "Si", "Si", "Si", "Ge", "Ge", "Ge", "Ge", "Ge", "Si", "Si", "Si", "Si", "Si", "Ge", "Ge", "Ge", "Ge", "Ge", "Si", "Si", "Si", "Si", "Si", "Ge", "Ge", "Ge", "Ge", "Ge", "Si", "Si", "Si", "Si", "Si", "Ge", "Ge", "Ge", "Ge", "Ge", "Ge", "Si", "Ge", "Ge", "Si", "Ge", "Ge", "Si", "Si", "Si", "Si", "Ge", "Si", "Ge", "Si", "Ge", "Ge", "Si", "Si", "Ge", "Ge", "Si", "Ge", "Si", "Ge", "Ge", "Si", "Si", "Si", "Si", "Ge", "Zr", "Zr", "Zr", "Zr", "Zr", "Zr", "Zr", "Zr", "Zr", "Zr", "Zr", "Zr", "C", "C", "C", "C", "C", "C", "C", "C", "C", "C", "C", "C", "Zr", "Zr", "Zr", "Zr", "Zr", "Zr", "Zr", "Zr", "Zr", "Zr", "Zr", "Zr", "C", "C", "C", "C", "C", "C", "C", "C", "C", "C", "C", "C", "Zr", "Zr", "Zr", "Zr", "Zr", "Zr", "Zr", "Zr", "Zr", "Zr", "Zr", "Zr", "C", "C", "C", "C", "C", "C", "C", "C", "C", "C", "C", "C"], "cartesian_positions_angstrom": [[-6.383, -8.14, -16.949], [-8.665, -3.047, -16.944], [-5.735, -1.669, -16.935], [-8.99, -6.292, -16.941], [-2.788, -0.288, -16.946], [-8.006, 3.408, -16.927], [-5.417, 1.567, -16.94], [-6.048, -4.894, -16.928], [-3.437, -6.741, -16.935], [-3.763, -9.986, -16.941], [-8.359, 0.186, -16.919], [-3.109, -3.515, -16.905], [-9.462, -1.362, -15.488], [-7.153, -6.457, -15.458], [-9.744, -4.576, -15.481], [-0.889, -0.439, -15.464], [-6.518, 0.04, -15.477], [-6.156, 3.281, -15.442], [-6.793, -3.225, -15.449], [-3.517, 1.403, -15.424], [-3.893, -1.808, -15.448], [-9.124, 1.886, -15.456], [-4.556, -8.292, -15.443], [-4.202, -5.071, -15.421], [-4.678, -0.143, -14.289], [-7.602, -1.52, -14.247], [-5.31, -6.61, -14.259], [-7.914, -4.767, -14.244], [-10.495, -2.887, -14.272], [-1.98, -1.945, -14.243], [-1.706, 1.236, -14.255], [-10.808, -6.115, -14.245], [-8.203, -7.992, -14.205], [-7.27, 1.744, -14.215], [-4.961, -3.344, -14.187], [-2.347, -5.209, -14.15], [-5.863, -1.454, -12.147], [-7.721, 0.121, -12.06], [-5.867, -8.259, -11.993], [-9.153, -3.783, -11.977], [-9.531, -1.479, -11.936], [-6.602, -3.733, -11.94], [-5.919, 2.555, -11.928], [-8.057, 3.993, -11.921], [-3.496, -0.986, -11.92], [-4.011, -6.268, -11.921], [-2.126, -3.227, -11.889], [-7.884, -6.742, -11.832], [-5.778, -9.568, -9.899], [-7.921, 5.411, -9.91], [-3.796, 0.11, -9.812], [-9.801, -4.43, -9.781], [-5.771, 1.505, -9.753], [-7.816, 0.229, -9.755], [-2.041, -4.091, -9.671], [-3.97, -5.511, -9.693], [-6.024, -4.312, -9.649], [-7.882, -5.793, -9.616], [-9.8, -2.832, -7.941], [-7.869, -1.383, -7.945], [-5.815, -8.367, -7.811], [-3.923, -1.323, -7.87], [-5.899, -2.718, -7.881], [-7.853, 4.173, -7.843], [-5.878, 2.784, -7.762], [-3.897, -6.972, -7.819], [-1.989, -2.701, -7.767], [-7.798, -7.065, -7.669], [-3.939, 0.009, -5.878], [-7.812, -5.52, -5.857], [0.026, -0.002, -5.877], [-3.912, -5.546, -5.883], [-7.872, -0.033, -5.917], [-5.86, -4.126, -5.906], [-5.921, 1.355, -5.859], [-1.966, -4.16, -5.87], [-1.941, 1.347, -5.863], [-9.782, -4.144, -5.907], [-5.881, -8.317, -3.921], [-5.881, -2.772, -3.921], [-9.802, -2.772, -3.921], [-1.96, -2.772, -3.921], [-5.881, 2.772, -3.921], [-3.921, -1.386, -3.921], [-7.841, -6.931, -3.921], [-7.841, 4.158, -3.921], [-3.921, -6.931, -3.921], [-7.841, -1.386, -3.921], [-3.921, -5.545, -1.96], [-3.921, 0.0, -1.96], [-7.841, 0.0, -1.96], [-11.762, -5.545, -1.96], [-7.841, -5.545, -1.96], [-1.96, 1.386, -1.96], [-5.881, -4.158, -1.96], [-9.802, -4.158, -1.96], [-1.96, -4.158, -1.96], [-5.881, 1.386, -1.96], [-1.96, -2.772, 0.0], [-5.881, -8.317, 0.0], [-5.881, 2.772, 0.0], [-9.802, -2.772, 0.0], [-5.881, -2.772, 0.0], [-3.921, -6.931, 0.0], [-3.921, -1.386, 0.0], [-7.841, -1.386, 0.0], [-7.841, 4.158, 0.0], [-7.841, -6.931, 0.0], [-11.762, -5.545, 1.96], [-3.921, -5.545, 1.96], [-7.841, -5.545, 1.96], [-7.841, 0.0, 1.96], [-3.921, 0.0, 1.96], [-1.96, -4.158, 1.96], [-1.96, 1.386, 1.96], [-5.881, 1.386, 1.96], [-9.802, -4.158, 1.96], [-5.881, -4.158, 1.96], [-9.802, -2.772, 3.921], [-1.96, -2.772, 3.921], [-5.881, -2.772, 3.921], [-5.881, 2.772, 3.921], [-5.881, -8.317, 3.921], [-7.841, 4.158, 3.921], [-3.921, -6.931, 3.921], [-7.841, -6.931, 3.921], [-7.841, -1.386, 3.921], [-3.921, -1.386, 3.921], [-7.843, -0.022, 5.913], [-0.015, 0.031, 5.873], [-3.934, 0.003, 5.884], [-7.8, -5.529, 5.873], [-3.923, -5.562, 5.877], [-9.778, -4.176, 5.876], [-1.966, -4.177, 5.88], [-5.857, -4.136, 5.9], [-5.89, 1.397, 5.881], [-1.986, 1.393, 5.885], [-3.913, -7.046, 7.766], [-5.866, 2.933, 7.733], [-7.896, 4.186, 7.816], [-7.828, -1.423, 7.896], [-1.976, -2.757, 7.81], [-3.913, -1.354, 7.869], [-7.786, -6.857, 7.862], [-5.849, -2.778, 7.901], [-9.791, -2.833, 7.856], [-5.9, -8.37, 7.89], [-3.838, -5.618, 9.628], [-5.842, 1.535, 9.598], [-7.757, 0.138, 9.719], [-1.949, -4.156, 9.731], [-3.978, 0.095, 9.797], [-9.92, -4.246, 9.812], [-5.748, -4.201, 9.847], [-0.058, -0.158, 9.896], [-7.832, -5.504, 9.882], [-5.852, -9.673, 9.962], [-3.741, -6.49, 11.832], [-5.863, 2.379, 11.828], [-7.975, -6.84, 11.875], [-7.242, -0.518, 11.887], [-7.698, 4.055, 11.935], [-4.739, -0.828, 11.888], [-4.747, -3.328, 11.908], [-10.301, -3.126, 11.911], [-2.339, -3.394, 11.97], [-5.679, -8.177, 11.939], [-7.885, -2.838, 12.04], [-8.462, 2.315, 14.091], [-3.556, -4.627, 14.12], [-6.468, -6.023, 14.125], [-3.24, -1.418, 14.166], [-8.82, -0.938, 14.131], [-5.852, 0.485, 14.148], [-2.932, 1.845, 14.167], [-6.19, -2.747, 14.18], [-0.295, 0.046, 14.185], [-3.945, -7.873, 14.18], [-9.093, -4.149, 14.169], [-5.557, 3.708, 14.17], [-1.36, -1.533, 15.337], [-7.572, -7.522, 15.346], [-9.547, 0.793, 15.343], [-7.236, -4.321, 15.356], [-6.964, -1.047, 15.378], [-4.006, 0.292, 15.366], [-4.652, -6.163, 15.404], [-10.241, -5.685, 15.354], [-4.302, -2.905, 15.386], [-9.87, -2.471, 15.38], [-5.021, -9.38, 15.4], [-6.606, 2.178, 15.384], [-5.402, -4.463, 16.842], [-2.152, 0.16, 16.858], [-7.702, 0.628, 16.839], [-2.468, -3.078, 16.85], [-2.804, -6.308, 16.841], [-5.092, -1.227, 16.853], [-8.026, -2.603, 16.852], [-7.378, 3.856, 16.857], [-8.341, -5.842, 16.858], [-4.768, 2.009, 16.859], [-5.748, -7.682, 16.854], [-10.968, -3.988, 16.87], [-8.457, 2.328, 18.169], [-3.232, -1.374, 18.174], [-3.551, -4.602, 18.17], [-3.884, -7.838, 18.176], [-0.29, 0.014, 18.178], [-5.845, 0.481, 18.174], [-6.172, -2.758, 18.18], [-6.501, -5.987, 18.182], [-2.905, 1.858, 18.177], [-8.782, -0.911, 18.178], [-9.11, -4.148, 18.171], [-5.515, 3.712, 18.166], [-4.315, -2.908, 19.566], [-6.929, -1.058, 19.561], [-7.251, -4.291, 19.56], [-7.585, -7.53, 19.562], [-3.991, 0.323, 19.566], [-9.542, 0.79, 19.56], [-9.868, -2.443, 19.565], [-10.198, -5.681, 19.563], [-6.606, 2.174, 19.567], [-4.64, -6.14, 19.566], [-4.969, -9.378, 19.567], [-1.379, -1.526, 19.569], [-2.467, -3.057, 20.953], [-5.076, -1.214, 20.958], [-5.405, -4.448, 20.955], [-5.731, -7.682, 20.949], [-2.135, 0.172, 20.959], [-7.689, 0.639, 20.95], [-8.012, -2.6, 20.951], [-8.341, -5.835, 20.96], [-4.746, 2.024, 20.954], [-2.789, -6.292, 20.948], [-10.955, -3.983, 20.947], [-7.36, 3.871, 20.948]]}}], "notes_on_the_results": {"notes": ["at hole barriers under 0.13 eV the Fermi level is inside r²SCAN's own valence band, whose holes may hold the barrier up", "the search could add or remove atoms at the chemical potentials given, as if from a reservoir, and the interface energy includes what that gained; had the two crystals been their only source, with pure elements left over, the same cells would give 1.82 J/m², or less if those elements reacted in turn"]}, "run_times": ["structure search with the learned potential PET-MAD, 7 runs (93 to 241 atoms): 416 to 1,167 s each on 16 vCPUs (AMD EPYC).", "r²SCAN relaxation in our DFT code (136 atoms): 111 s on 16 vCPUs (AMD EPYC).", "r²SCAN single point in our DFT code (136 atoms): 431 s on 16 vCPUs (AMD EPYC).", "r²SCAN relaxation in our DFT code (241 atoms): 308 s on 60 vCPUs (AMD EPYC).", "r²SCAN single point in our DFT code (241 atoms): 174 s on 60 vCPUs (AMD EPYC)."]}